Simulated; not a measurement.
{"formula": "C11H9F2NO3", "space_group": "P2_1", "property": "refractive index and optical absorption", "method": {"name": "r²SCAN+rVV10 by independent particles, moved to HSE06's gap, without excitons, local fields, phonons or spin–orbit coupling", "program": "dft", "known_error": "In our tests on three crystals of molecules or rare-gas atoms the refractive index was 6 to 9% too high, partly because their relaxed cells are denser than the measured ones."}, "notes": ["Local fields, which are strong in a molecule or a molecular ion, would lower the index most along its bonds, and can halve the birefringence, though they hardly changed a carbonate's.", "The onsets rest on HSE06's gap, which is too narrow in such crystals, and leave out excitons, which lower a real edge and so take back much of that error, or reverse it. In our two tests, that gap lay 0.3 and 0.4 eV above the measured edge of absorption.", "Coordinates of k are in the reciprocal axes of the conventional cell.", "The remaining notes are on the crystal's structure and ground state.", "In a crystal of molecules, the gap in r²SCAN+rVV10 was typically 35 to 45% narrower than by G₀W₀ in our tests."], "values": {"refractive_index_at_long_wavelengths": 1.67, "electronic_permittivity": 2.78, "refractive_index_at_589_nm": 1.7, "refractive_index_at_589_nm_by_polarisation": {"at 37° from a": 1.62, "along b": 1.72, "at 27° from c": 1.74}, "birefringence_at_long_wavelengths": 0.112, "birefringence_at_589_nm": 0.125, "abbe_number": 34, "onset_of_direct_absorption_at_1_per_μm_eV": 5.67, "onset_above_band_gap_eV": 0.02, "onset_of_direct_absorption_at_10_per_μm_eV": 5.69, "direct_absorption_at_589_nm_per_μm": 0, "efficiency_of_an_ideal_solar_cell_0.5_μm_thick_by_direct_absorption_percent": 0.0}, "structure": {"cell": {"a": 6.857, "b": 10.388, "c": 7.023, "beta": 100.4}, "sites": [["C", "2a", 0.0492, 0, 0.1679], ["C", "2a", 0.09, 0.0752, 0.0164], ["C", "2a", 0.1354, 0.8794, 0.2067], ["C", "2a", 0.2178, 0.0279, 0.9022], ["C", "2a", 0.263, 0.8363, 0.0892], ["C", "2a", 0.2855, 0.3267, 0.3248], ["C", "2a", 0.2817, 0.4308, 0.4766], ["C", "2a", 0.3068, 0.9078, 0.9348], ["C", "2a", 0.3506, 0.3821, 0.1429], ["C", "2a", 0.3799, 0.7654, 0.6848], ["C", "2a", 0.4411, 0.2237, 0.396], ["H", "2a", 0.0207, 0.1679, 0.9832], ["H", "2a", 0.0546, 0.5354, 0.7456], ["H", "2a", 0.1051, 0.8201, 0.3249], ["H", "2a", 0.1349, 0.288, 0.2897], ["H", "2a", 0.1875, 0.6035, 0.503], ["H", "2a", 0.2846, 0.3313, 0.0105], ["H", "2a", 0.3197, 0.4844, 0.1228], ["H", "2a", 0.3975, 0.1282, 0.3376], ["H", "2a", 0.4754, 0.2167, 0.5532], ["O", "2a", 0.1761, 0.5319, 0.4037], ["O", "2a", 0.2087, 0.7229, 0.6429], ["O", "2a", 0.3633, 0.4221, 0.6448], ["N", "2a", 0.4347, 0.8589, 0.8165], ["F", "2a", 0.2569, 0.0978, 0.7534], ["F", "2a", 0.3489, 0.7202, 0.12]], "relaxed_in": "r²SCAN+rVV10", "starting_structure": "a measured one from the Crystallography Open Database"}, "ground_state": {"method": "r²SCAN+rVV10", "program": "dft", "energy_above_hull_meV_per_atom": 256, "magnetic_order": "none"}, "notes_on_the_results": {"notes": ["Every transition is moved up by 0.92 eV, which makes the least direct gap 5.67 eV, as in HSE06. The band gap in HSE06 is 5.65 eV, and without phonons nothing is absorbed between the two.", "The transition across r²SCAN+rVV10's least direct gap, at the zone-boundary point k = (0, 0, 0.5), is weak: its Kane energy 2|p|²/m is 0.50 eV, as a mean over polarisations. The first transition at that point whose mean Kane energy is 1 eV or more lies 0.44 eV higher. But absorption is strong just above that gap, so the transition across the least direct gap doesn't describe the edge.", "The polarisations' onsets lie close together: their spread, from where one reaches 1 per μm to where all do, is 0.05 eV.", "Up to 13 eV, the mean ε₂, smoothed by 0.1 eV, has peaks of 5.2 at 6.2 eV and 1.8 at 8.2 eV.", "The remaining notes are on the crystal's structure and ground state.", "Its volume ends 5% smaller than in the measured structure from which it began. The calculation leaves out thermal and zero-point expansion."]}, "run_times": {"this_property": ["HSE06 single point with band energies (52 atoms, 12 k-points, bands at 7 k-points): 39 s on 16 vCPUs (AMD EPYC).", "r²SCAN+rVV10 single point with independent-particle optics (52 atoms, 32 k-points, 212 bands, k·p interpolation between the k-points): 49 s on 16 vCPUs (AMD EPYC).", "r²SCAN+rVV10 single point with independent-particle optics (52 atoms, 32 k-points, 1 k-point for the optics, 83 empty bands): 27 s on 16 vCPUs (AMD EPYC).", "Together these used 31 vCPU-minutes."]}}